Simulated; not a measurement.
{"formula": "Mg4RhPtSn2", "space_group": "P-6m2", "property": "relaxed structure and formation energy", "method": {"name": "r²SCAN", "program": "dft", "known_error": "On alloys and other crystals with few anions or none in our tests, it missed measured formation enthalpies by 0.05 eV per atom and volumes by 1.5% on average. Its competing phases and elements may have used any of our builds. Put on one zero, their energies agreed within 0.13 meV per atom in nine of ten, but about one magnetic run in fifty ended in another state."}, "notes": ["A learned potential took the relaxation's first steps, and DFT finished it. No distortion of lower symmetry was looked for, except any that an order of spins or orbitals brings, so the crystal may be unstable against one.", "The values with spin–orbit coupling rest on a further run, with no atom moved. All the others leave it out.", "The hull is built from a list of measured and predicted phases of these elements, in the same method. Most of those were relaxed by a learned potential and then loosely by DFT, which in a few left the potential's cell as it was.", "In our tests the cohesive energies of 22 transition metals missed by 0.4 eV per atom on average, and a compound carries its elements' errors in proportion.", "The states at the Fermi level are averaged over about 0.1 eV.", "A label such as Mg1 counts that element's sites, in the structure's order.", "The formation energy is relative to hcp Mg, fcc Rh, fcc Pt and grey Sn.", "Our list of phases has no other structure of this formula, so none was compared.", "r²SCAN puts grey tin, the reference for Sn, about 0.1 eV per atom too far below white tin, the metal (against the real difference in Mehl et al., arXiv:2010.07168). So a metal's formation energy can be about 0.1 eV too high for each Sn atom, as our fit to measured intermetallics also finds, with a wide scatter. That changes its energy above the hull only where elemental Sn is a competing phase."], "structure": {"cell": {"a": 4.563, "c": 8.58}, "sites": [["Mg", "2g", 0, 0, 0.3222], ["Mg", "2h", "1/3", "2/3", 0.1698], ["Rh", "1a", 0, 0, 0], ["Pt", "1d", "1/3", "2/3", 0.5], ["Sn", "1e", "2/3", "1/3", 0], ["Sn", "1f", "2/3", "1/3", 0.5]], "relaxed_in": "r²SCAN", "before_relaxation": {"source": "a calculated one from the Open Quantum Materials Database", "space_group": "P-6m2", "cell": {"a": 4.595, "c": 8.596}, "sites": [["Mg", "2g", 0, 0, 0.3214], ["Mg", "2h", "1/3", "2/3", 0.1708], ["Rh", "1a", 0, 0, 0], ["Pt", "1d", "1/3", "2/3", 0.5], ["Sn", "1e", "2/3", "1/3", 0], ["Sn", "1f", "2/3", "1/3", 0.5]]}}, "values": {"formation_energy_eV_per_atom": -0.551, "energy_above_hull_meV_per_atom": 0, "cohesive_energy_eV_per_atom": 3.61, "band_gap_eV": 0.0, "states_at_fermi_level_per_eV_per_atom": 0.16, "unenhanced_sommerfeld_coefficient_mJ_per_K2_per_mol_of_atoms": 0.39, "density_g_per_cm3": 6.79, "volume_Å3_per_atom": 19.34, "magnetic_order": "none", "formation_energy_with_spin_orbit_eV_per_atom": -0.545, "band_gap_with_spin_orbit_eV": 0.0, "states_at_fermi_level_with_spin_orbit_per_eV_per_atom": 0.17, "dimensions_of_bonding": 3, "is_polar": false, "nearest_neighbours_Å": {"Pt–Sn": 2.63, "Rh–Sn": 2.63, "Mg–Rh": 2.76, "Mg–Pt": 2.83}, "neighbours": {"Mg1": "1 Rh at 2.76 Å, 4 Mg (3 at 2.94 and 1 at 3.05 Å), 3 Pt at 3.04 Å and 3 Sn at 3.04 Å", "Mg2": "1 Pt at 2.83 Å, 4 Mg (1 at 2.91 and 3 at 2.94 Å), 3 Rh at 3.01 Å and 3 Sn at 3.01 Å", "Rh": "3 Sn at 2.63 Å and 8 Mg (2 at 2.76 and 6 at 3.01 Å)", "Pt": "3 Sn at 2.63 Å and 8 Mg (2 at 2.83 and 6 at 3.04 Å)", "Sn1": "3 Rh at 2.63 Å and 6 Mg at 3.01 Å", "Sn2": "3 Pt at 2.63 Å and 6 Mg at 3.04 Å"}, "lowest_mixture_of_other_formulas": [{"formula": "Mg2PtSn", "space_group": "Cmc2_1", "share_of_atoms": 0.5, "formation_energy_eV_per_atom": -0.617, "structure_is_by_analogy": true}, {"formula": "Mg2RhSn", "space_group": "P6_3/mmc", "share_of_atoms": 0.5, "formation_energy_eV_per_atom": -0.479, "structure_is_from": "OQMD"}], "energy_above_that_mixture_meV_per_atom": -3}, "notes_on_the_results": {"notes": ["The relaxed crystal is itself among the listed phases, one from OQMD.", "No moments survive from a start with parallel spins."]}, "run_times": {"relaxation_and_ground_state": ["The learned potential PET-MAD, first guess at the structure, which DFT may not use (8 atoms): 15 s on 4 vCPUs (AMD EPYC).", "r²SCAN single point, 4 runs (8 atoms): from 10 s (75 k-points, spin-polarised) to 19 s (726 k-points) on 4 vCPUs (AMD EPYC), summing to 53 s.", "r²SCAN relaxation (8 atoms, 320 k-points, 6 steps): 17 s on 4 vCPUs (AMD EPYC).", "r²SCAN relaxation (8 atoms, 726 k-points, 6 steps): 13 s on 16 vCPUs (AMD EPYC).", "r²SCAN single point with band energies (8 atoms, 405 k-points, bands at 147 k-points): 40 s on 4 vCPUs (AMD EPYC).", "r²SCAN single point with density of states (8 atoms, 196 k-points, 1,568-point k-mesh for the density of states): 24 s on 4 vCPUs (AMD EPYC).", "r²SCAN+SOC single point with density of states (8 atoms, 196 k-points, 1,568-point k-mesh for the density of states): 20 s on 16 vCPUs (AMD EPYC).", "Together these used 19 vCPU-minutes."]}}